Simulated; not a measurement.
{"material": "amorphous Zn₃₈Sn₃₂In₃₀ oxide", "family": "amorphous oxide semiconductors", "design": {"base": "Sn", "second": "In", "second_percent": 30, "third": "Zn", "third_percent": 38, "fourth": null, "fourth_percent": 0}, "nominal_atomic_percent": {"In": 12.15, "O": 59.51, "Sn": 12.96, "Zn": 15.38}, "method": "The learned potential PET-MAD-S 1.6 cooled 6 melts of about 100 atoms (starting temperature 3400 to 3900 K) at 76 to 230 K/ps, with its pressure corrected to DFT's, to 45% of their starting temperature, and then to 300 K in a few ps. r²SCAN+rVV10 then relaxed each glass's atoms and volume at 0 K. Springs kept the hot anions from pairing. So fast a quench leaves more disorder than a real glass has, and the composition may really crystallise or unmix. VASP then calculated the cells in r²SCAN+rVV10 at one k-point, without spin. A cell counts as relaxed if no force is over 0.15 eV/Å. A learned potential proposes how the ions follow a strain or a field, and directions in which it slides are pinned. That can leave one cell's modulus a fifth too high. The moduli are Voigt's averages, an upper bound. Neighbours are counted within 1.32 times the cation's usual distance to its three nearest anions, and their means are over the cations. The mean bond length averages each kind of bond's median. The formation energy is from the elements' crystals and molecules, whose runs had their own cutoff and k-meshes, with no correction. The electrons' responses are plain r²SCAN's. ε∞ is from our DFT code, by perturbation theory on a 3×3×3 mesh, with the cells as VASP had relaxed them. The ions' part of κ is VASP's, with Born charges from a finite field at one k-point. The spectrum is VASP's, of independent electrons on a 3×3×3 mesh, with the empty bands raised by HSE06's shift. Tauc's line is fitted where α is 30,000 to 200,000 per cm, and no gap is given where it ends well below the cells' lowest transitions. The index is at 633 nm, from our DFT code's ε∞, with that spectrum's dispersion.", "check_against_measurements": {"summary": "Against measurements on dense films and bulk glasses of oxides and oxynitrides, this method's mean error, and its root-mean-square error in a change, were: density 1% low and 5% (45 cases); Young's modulus 18% low and 21% (29 cases); index 1% high and 3% (34 cases); dielectric constant κ 3% low and 37% (76 cases); Tauc gap 13% low and 23% (31 cases, and 1 with no value). Over amorphous materials of all sorts, they were 1% high and 2% for 50 bond lengths, and 1% high and 13% for 53 coordination numbers. No formation energy or thermal conductivity was compared. Those cases had ε∞ from VASP's finite field at one k-point, so the index and κ with our DFT code's ε∞ haven't been compared with measurements.", "properties": {"density": {"bar": "met", "least_change_taken_as_resolved": "12%"}, "Young's modulus": {"bar": "missed, with an error in a change of 21% (23% among films), against a bar of 11% and 64% for predicting no change", "least_change_taken_as_resolved": "26%"}, "refractive index": {"bar": "missed, with an error in a change of 4.1% among films, against a bar of 3.5% and 19% for predicting no change", "least_change_taken_as_resolved": "7%"}, "dielectric constant κ": {"bar": "missed, with an error in a change of 37% (45% among films), against a bar of 15% and 90% for predicting no change", "least_change_taken_as_resolved": "57%"}, "mean bond length": {"bar": "missed, with an error in a change of 2.7% among films, against a bar of 2% and 22% for predicting no change", "least_change_taken_as_resolved": "4%"}, "mean coordination number": {"bar": "missed, with an error in a change of 13% (15% among films), against a bar of 10% and 69% for predicting no change", "least_change_taken_as_resolved": "17%"}}}, "density_g_per_cm3": {"mean": 6.44, "standard_error": 0.038, "cells": 6}, "youngs_modulus_gpa": {"mean": 109.409, "standard_error": 4.331, "cells": 6}, "refractive_index": {"mean": 2.163, "standard_error": 0.008, "cells": 4}, "static_dielectric_constant": {"mean": 15.166, "standard_error": 0.495, "cells": 4}, "mean_coordination": {"mean": 5.236, "standard_error": 0.037, "cells": 6}, "mean_bond_length_angstrom": {"mean": 2.077, "standard_error": 0.004, "cells": 6}, "formation_energy_ev_per_atom": {"mean": -1.713, "standard_error": 0.005, "cells": 6}, "reuss_lower_bound_on_youngs_modulus_gpa": 94.607, "neighbours": {"In": {"O": {"number": 5.694, "median_distance_angstrom": 2.166}}, "O": {"In": {"number": 1.152, "median_distance_angstrom": 2.166}, "Sn": {"number": 1.244, "median_distance_angstrom": 2.06}, "Zn": {"number": 1.163, "median_distance_angstrom": 2.008}}, "Sn": {"O": {"number": 5.679, "median_distance_angstrom": 2.06}}, "Zn": {"O": {"number": 4.5, "median_distance_angstrom": 2.008}}}, "notes_on_the_results": {"remarks": ["1 of the 6 melts showed Bragg peaks at first, and ended amorphous only when cooled again, faster.", "HSE06's highest filled and lowest empty levels at Γ, which may be a defect's, lie 1.93, 2.09, 1.98, 2.15 eV apart in the cells. It puts the six levels on each side of the gap 1.17 eV further apart, on average, than r²SCAN does.", "No Tauc gap is given, since the fitted line ends below the cells' lowest transitions.", "The cells' own indices are 2.155, 2.186, 2.159, 2.152, and those cells' mean density is 6.395 g/cm³.", "These cells' mean spectrum absorbs at the index's wavelength (α is about 1,000 cm⁻¹), so that figure is the real part."]}, "run_times": ["r²SCAN response to a field in our DFT code, 4 runs (99 to 101 atoms): 28 to 33 s each on one H100."]}